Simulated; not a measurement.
{"formula": "MgGeP2", "space_group": "I-42d", "property": "quasiparticle band gap", "method": {"name": "G₀W₀ from r²SCAN, without phonons or spin–orbit coupling, but for the values that name the coupling", "program": "dft", "known_error": "In our tests on 44 semiconductors without heavy atoms, none an oxide, G₀W₀ from r²SCAN missed the measured band gap by 0.15 eV on average, and was more often too wide."}, "notes": ["For the gap with spin–orbit coupling, each band edge is moved as the coupling moves it in r²SCAN.", "The DFT code gives the quasiparticle levels, and our own scripts extrapolate them in plane waves and k-points and interpolate them onto a denser mesh of k-points."], "values": {"band_gap_eV": 2.31, "gap_type": "direct", "valence_top_at": "Γ", "conduction_bottom_at": "Γ", "least_direct_gap_eV": 2.31, "numerical_error_eV": 0.06, "quasiparticle_weight_at_valence_top": 0.76, "quasiparticle_weight_at_conduction_bottom": 0.79, "gap_between_the_same_states_in_r²SCAN_eV": 1.73, "gap_between_the_same_states_with_bare_exchange_eV": 6.9, "band_gap_with_spin_orbit_eV": 2.31, "least_direct_gap_with_spin_orbit_eV": 2.31}, "measured": ["Measured on MgGeP2 (sphalerite, F-43m): band gap 2.0 eV."], "structure": {"cell": {"a": 5.765, "c": 10.616}, "sites": [["Mg", "4a", 0, 0, 0], ["Ge", "4b", 0, 0, 0.5], ["P", "8d", 0.2804, 0.25, 0.125]], "relaxed_in": "r²SCAN", "starting_structure": "a calculated one from the Materials Project"}, "ground_state": {"method": "r²SCAN", "program": "dft", "energy_above_hull_meV_per_atom": 4, "band_gap_eV": 1.73, "magnetic_order": "none"}, "notes_on_the_results": {"notes": ["On 64 k-points, with the screening and the empty bands cut off at 100 eV, G₀W₀'s gap is an unconverged 2.14 eV. Extrapolating the mesh, from 32 and 64 points, changes that by +0.01 eV. Extrapolating the basis, by runs with harder PAW files and cutoffs of up to 260 eV on a coarser mesh, and by a remainder that is fitted to higher cutoffs in small cells, changes it by +0.16 eV. The numerical error is about ±0.06 eV, mostly from the basis.", "Spin–orbit coupling changes r²SCAN's gap by under 0.02 eV."]}, "run_times": {"this_property": ["G₀W₀@r²SCAN quasiparticle energies with their ground state, 7 runs (8 atoms): from 5 s (4 k-points, 435 bands, 100 eV screening cutoff) to 53 s (4×4×4 k-mesh, 435 bands, 100 eV screening cutoff) on 4 vCPUs (AMD EPYC), summing to 2.5 min.", "r²SCAN single point with band energies, 2 runs (8 atoms, 75 k-points): 5 s (bands at 5 k-points) and 7 s (bands at 3 k-points) on 4 vCPUs (AMD EPYC).", "r²SCAN+SOC single point with band energies (8 atoms, 75 k-points, with a search for the band edges over many further k-points): 8 s on 16 vCPUs (AMD EPYC).", "Together these used 13 vCPU-minutes."]}}